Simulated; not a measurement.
{"series": "The ions of Ru(MeCp)₂₋ₙ(dmpd)ₙ, in the gas", "what_changes": "the number of MeCp ligands that dmpd replaces, n", "about": "These values are gathered from the members' own records, and the series may have further members that aren't given here. A pair of members is compared in the methods that have both. The methods disagree on it if two put it in opposite orders, each by more than any stated margin, and it's otherwise too close to tell if one is within that margin. Signs are counted likewise. A percentage is null where the mean size is within the margin. Agreement between methods doesn't show that they're right.", "quantities": [{"quantity": "the vertical ionisation energy, in eV", "methods_and_checks": ["Single points in PySCF, in a triple-zeta basis with diffuse functions (quadruple zeta for CCSD(T)), on ωB97X-D3(BJ) structures, with a shared spin–orbit shift and, unless the value is vertical, zero-point energy. A member may never have been made. The check that follows covers only the members that are marked as within it. On 24 measured vertical ionisation energies of transition metals' compounds (d⁰ and d¹⁰ halides and oxides, metallocenes and two carbonyls), ωB97M-V is off by a mean of 0.22 eV (2.3%), which passes the limit of 5% that was set beforehand, as do its trends."], "members": [{"member": "Ru(MeCp)2", "note": "It's within the check. In PBE0-D3(BJ) and r²SCAN-D4, Ru(MeCp)2⁺ at the neutral's structure slid away from the electronic state that it started in.", "ωB97M-V": 7.12, "PBE0-D3(BJ)": 7.01, "r²SCAN-D4": 7.03, "B2GP-PLYP-D3(BJ)": 7.27}, {"member": "Ru(MeCp)(dmpd)", "ωB97M-V": 6.98, "PBE0-D3(BJ)": 6.92, "r²SCAN-D4": 6.9, "B2GP-PLYP-D3(BJ)": 7.16}, {"member": "Ru(dmpd)2", "ωB97M-V": 7.07, "PBE0-D3(BJ)": 6.92, "r²SCAN-D4": 6.87, "B2GP-PLYP-D3(BJ)": 7.16}], "agreement": {"margin": 0.05, "all methods": {"on_each_member's_sign": {"agree": 3, "disagree": 0}, "on_each_pair's_order": {"agree": 1, "disagree": 0, "too_close_to_tell": 2}}, "PBE0-D3(BJ) against ωB97M-V": {"on_each_member's_sign": {"agree": 3, "disagree": 0}, "on_each_pair's_order": {"agree": 1, "disagree": 0, "too_close_to_tell": 2}, "mean_difference": -0.107, "mean_absolute_difference_as_percent_of_the_mean_size": 1.5, "mean_absolute_difference_in_changes_between_members_as_percent_of_their_mean_size": 64.3}, "r²SCAN-D4 against ωB97M-V": {"on_each_member's_sign": {"agree": 3, "disagree": 0}, "on_each_pair's_order": {"agree": 1, "disagree": 0, "too_close_to_tell": 2}, "mean_difference": -0.123, "mean_absolute_difference_as_percent_of_the_mean_size": 1.7, "mean_absolute_difference_in_changes_between_members_as_percent_of_their_mean_size": 85.7}, "B2GP-PLYP-D3(BJ) against ωB97M-V": {"on_each_member's_sign": {"agree": 3, "disagree": 0}, "on_each_pair's_order": {"agree": 1, "disagree": 0, "too_close_to_tell": 2}, "mean_difference": 0.14, "mean_absolute_difference_as_percent_of_the_mean_size": 2.0, "mean_absolute_difference_in_changes_between_members_as_percent_of_their_mean_size": 64.3}}}, {"quantity": "the adiabatic ionisation energy, in eV", "methods_and_checks": ["Single points in PySCF, in a triple-zeta basis with diffuse functions (quadruple zeta for CCSD(T)), on ωB97X-D3(BJ) structures, with a shared spin–orbit shift and, unless the value is vertical, zero-point energy. A member may never have been made. Each ion has the lowest form that any start reached. Other isomers weren't searched for, and may lie lower. The check that follows covers only the members that are marked as within it. On 23 measured adiabatic ionisation energies of transition metals' compounds (small oxides, carbonyls, Cp compounds and three monofluorides), ωB97M-V is off by a mean of 0.22 eV (2.9%), which passes the limit of 5% that was set beforehand, as do its trends."], "members": [{"member": "Ru(MeCp)2", "ωB97M-V": 6.92, "PBE0-D3(BJ)": 6.88, "r²SCAN-D4": 6.85, "B2GP-PLYP-D3(BJ)": 7.07}, {"member": "Ru(MeCp)(dmpd)", "ωB97M-V": 6.54, "PBE0-D3(BJ)": 6.48, "r²SCAN-D4": 6.45, "B2GP-PLYP-D3(BJ)": 6.68}, {"member": "Ru(dmpd)2", "ωB97M-V": 6.43, "PBE0-D3(BJ)": 6.38, "r²SCAN-D4": 6.37, "B2GP-PLYP-D3(BJ)": 6.63}], "agreement": {"margin": 0.05, "all methods": {"on_each_member's_sign": {"agree": 3, "disagree": 0}, "on_each_pair's_order": {"agree": 2, "disagree": 0, "too_close_to_tell": 1}}, "PBE0-D3(BJ) against ωB97M-V": {"on_each_member's_sign": {"agree": 3, "disagree": 0}, "on_each_pair's_order": {"agree": 3, "disagree": 0}, "mean_difference": -0.05, "mean_absolute_difference_as_percent_of_the_mean_size": 0.8, "mean_absolute_difference_in_changes_between_members_as_percent_of_their_mean_size": 4.1}, "r²SCAN-D4 against ωB97M-V": {"on_each_member's_sign": {"agree": 3, "disagree": 0}, "on_each_pair's_order": {"agree": 3, "disagree": 0}, "mean_difference": -0.0733, "mean_absolute_difference_as_percent_of_the_mean_size": 1.1, "mean_absolute_difference_in_changes_between_members_as_percent_of_their_mean_size": 6.1}, "B2GP-PLYP-D3(BJ) against ωB97M-V": {"on_each_member's_sign": {"agree": 3, "disagree": 0}, "on_each_pair's_order": {"agree": 2, "disagree": 0, "too_close_to_tell": 1}, "mean_difference": 0.163, "mean_absolute_difference_as_percent_of_the_mean_size": 2.5, "mean_absolute_difference_in_changes_between_members_as_percent_of_their_mean_size": 12.2}}}, {"quantity": "the adiabatic electron affinity, in eV", "methods_and_checks": ["Single points in PySCF, in a triple-zeta basis with diffuse functions (quadruple zeta for CCSD(T)), on ωB97X-D3(BJ) structures, with a shared spin–orbit shift and, unless the value is vertical, zero-point energy. A member may never have been made. Each ion has the lowest form that any start reached. Other isomers weren't searched for, and may lie lower. The check that follows covers only the members that are marked as within it. On 36 measured adiabatic electron affinities of transition metals' compounds (mostly oxides and carbonyls, with only two halides), ωB97M-V is off by a mean of 0.20 eV (9.8%), which passes the limit of 12% that was set beforehand, as do its trends."], "members": [{"member": "Ru(MeCp)2", "note": "No form of Ru(MeCp)2⁻ was found that holds its electron and lies less than 1 eV above Ru(MeCp)2, in ωB97X-D3(BJ) and without zero-point energy."}, {"member": "Ru(MeCp)(dmpd)", "note": "Ru(MeCp)(dmpd)⁻ has 1 stretched or broken Ru–C bond (3.92 Å). So this value isn't comparable with an intact ion's. In ωB97M-V the anion lies above the neutral and a free electron, so it's at best metastable.", "ωB97M-V": -0.56, "PBE0-D3(BJ)": -0.54, "r²SCAN-D4": -0.41}, {"member": "Ru(dmpd)2", "note": "Ru(dmpd)2⁻ has 1 stretched or broken Ru–C bond (3.96 Å). So this value isn't comparable with an intact ion's. In ωB97M-V the anion lies above the neutral and a free electron, so it's at best metastable.", "ωB97M-V": -0.25, "PBE0-D3(BJ)": -0.22, "r²SCAN-D4": -0.11, "B2GP-PLYP-D3(BJ)": -0.38}]}, {"quantity": "the peak of the total cross section for ionisation by electrons, in Å²", "methods_and_checks": ["The binary-encounter-Bethe (BEB) model, on PySCF's Hartree–Fock orbitals with its threshold moved to DFT's ionisation energy, or on G₀W₀'s levels from ωB97X-D3(BJ). Both have core potentials beyond Ne. On 1 measured peak cross section of a transition metal's compound, BEB on Hartree–Fock's levels is off by 0.30 Å² (2.0%), but that is too few to judge."], "members": [{"member": "Ru(MeCp)2", "BEB on Hartree–Fock's levels": 33.5, "BEB on G₀W₀'s levels": 38.4}, {"member": "Ru(MeCp)(dmpd)", "BEB on Hartree–Fock's levels": 37.3, "BEB on G₀W₀'s levels": 42.5}, {"member": "Ru(dmpd)2", "BEB on Hartree–Fock's levels": 40.0, "BEB on G₀W₀'s levels": 46.6}], "agreement": {"BEB on G₀W₀'s levels against BEB on Hartree–Fock's levels": {"on_each_member's_sign": {"agree": 3, "disagree": 0}, "on_each_pair's_order": {"agree": 3, "disagree": 0}, "mean_difference": 5.57, "mean_absolute_difference_as_percent_of_the_mean_size": 15.1, "mean_absolute_difference_in_changes_between_members_as_percent_of_their_mean_size": 26.2}}}, {"quantity": "the mean static electronic polarisability, in Å³", "methods_and_checks": ["ωB97M-V without its VV10 term, in PySCF, with all electrons in x2c-TZVPPall and diffuse functions. The polarisability is the electronic part alone, from the dipole in small static fields. The check that follows covers only the members that are marked as within it. On 16 measured polarisabilities (of hydrides, halides, three metallocenes and OsO4), ωB97M-V is off by a mean of 0.31 Å³ (3.6%), which passes the limit of 6% that was set beforehand, as do its trends."], "members": [{"member": "Ru(MeCp)2", "note": "It's within the check.", "ωB97M-V": 23.1}, {"member": "Ru(MeCp)(dmpd)", "ωB97M-V": 26.1}, {"member": "Ru(dmpd)2", "ωB97M-V": 28.8}]}]}